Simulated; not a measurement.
{"formula": "NbS2Cl2", "space_group": "C2/m", "property": "each d shell's own U and V, and the gap and moments with them", "method": {"name": "linear response for U and V, starting from the crystal as relaxed in r²SCAN+rVV10", "program": "dft", "settings": {"element": "Nb"}, "run_in": "PBEsol+U+V", "as_run": ["The DFT code calculated U and V by linear response in PBEsol, without spin and with no atom moved, and repeated that until they were self-consistent."], "by_quantity": ["band gap: PBEsol with its own U and V"], "in_general": "U, the repulsion within a d shell, and V, that with the ligands' p shells, come from their occupations' response to shifted levels, self-consistently in PBEsol, on the ground state's structure and magnetic order. A U belongs to its functional and orbitals, here the 2+ ions'. Gaps missed measured ones by 0.7 eV on average. A 3d oxide's valence top can be falsely O p, as in LiCoO₂. The DFT code calculates the states, their responses and each U and V. Our own scripts take means, gaps and orbitals' shares from its outputs, and the middle of any V that it gives only as a range.", "caveats": ["U and V are calculated, but the orbitals on which they act were chosen here partly for giving gaps nearer to some measured ones, perhaps including this crystal's."]}, "notes": ["The DFT code calculated U and V by linear response in PBEsol, without spin and with no atom moved, and repeated that until they were self-consistent."], "values": {"mean_U_by_linear_response_in_eV": 3.42, "mean_V_to_the_ligands_by_linear_response_in_eV": 0.29, "band_gap_by_PBEsol+U+V_in_eV": 1.82, "largest_moment_of_an_atom_by_PBEsol+U+V_in_μB": 0, "d_share_of_the_valence-band_top_by_PBEsol+U+V_in_%": 59}, "structure": {"cell": {"a": 6.258, "b": 11.107, "c": 6.666, "beta": 110.84}, "sites": [["Nb", "4g", 0, 0.129, 0], ["S", "4i", 0.1513, 0, 0.326], ["S", "4i", 0.3448, 0, 0.1413], ["Cl", "8j", 0.2235, 0.2075, 0.769]], "relaxed_in": "r²SCAN+rVV10", "starting_structure": "a measured one from the Crystallography Open Database"}, "notes_on_the_results": {"notes": ["U: Nb 3.42 eV. V: Nb–Cl 0.42 eV at 2.57 to 2.60 Å; Nb–S 0.15 to 0.18 eV at 2.49 Å.", "Raising the d levels of one Nb atom drives electrons out of its shell at 0.758 per eV with the potential held, and at 0.206 once the other electrons have responded. U is roughly the difference of those two rates' reciprocals.", "Occupations of the natural d orbitals, out of 1: Nb, 3.52 electrons, 0.55, 0.38, 0.31, 0.27, 0.24 of each spin.", "Band gap: U and V give 1.82 eV, the same U alone gives 1.84 eV, and plain PBEsol gives 1.36 eV.", "Within 0.3 eV of the k-mesh's band edges, the valence band is 59% Nb d, 21% Cl p and 17% S p, and the conduction band 67% S p and 20% Nb d. Here d is counted on the 2+ ions' orbitals."]}, "run_times": {"this_calculation": ["PBEsol+U+V self-consistent Hubbard parameters by DFPT with ground states and bands (10 atoms, 2×2×2 k-mesh, 8-point q-mesh): 45 s on 16 vCPUs (AMD EPYC)."]}}